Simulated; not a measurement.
{"formula": "Mg2Co3CrS8", "space_group": "R-3m", "property": "effective masses", "method": {"name": "r²SCAN without spin–orbit coupling or phonons, as the bare bands' conductivity masses, averaged over each edge's carriers at 300 K", "program": "The DFT code and BoltzTraP2 26.3.1", "known_error": "We have no test on magnets or on bands as narrow as its holes', whose masses depend strongly on the functional, and whose real carriers often hop as small polarons."}, "notes": ["A carrier's mass is the harmonic mean over directions.", "The distance to the next band is the least at one k-point, among the states within 0.1 eV of the edge.", "The moments are held in their order, which a real crystal may have lost at 300 K. Another order, even of nearly the same energy, can halve or double a heavy mass.", "The remaining notes are on the crystal's structure and ground state.", "r²SCAN can choose the wrong magnetic order, or give one to a crystal that really has none."], "caution": "Some of these results are doubtful; see the notes after them.", "values": {"electron_mass_mₑ": 0.83, "electron_masses_by_direction_mₑ": {"in the ab plane": 0.79, "along c": 0.91}, "electron_density_of_states_mass_mₑ": 1.8, "effective_density_of_conduction_states_at_300_K_per_cm3": 6.2e+19, "distance_to_the_next_conduction_band_of_its_spin_eV": 0.07, "hole_mass_mₑ": 5.4, "hole_masses_by_direction_mₑ": {"in the ab plane": 4.9, "along c": 7.0}, "hole_density_of_states_mass_mₑ": 11, "effective_density_of_valence_states_at_300_K_per_cm3": 8.7e+20, "distance_to_the_next_valence_band_of_its_spin_eV": 0.01}, "structure": {"cell": {"a": 6.966, "c": 17.15}, "sites": [["Mg", "6c", 0, 0, 0.3749], ["Co", "9d", 0.5, 0, 0.5], ["Cr", "3a", 0, 0, 0], ["S", "6c", 0, 0, 0.2322], ["S", "18h", 0.1481, 0.8519, 0.0926]], "relaxed_in": "r²SCAN", "starting_structure": "a calculated one from the Materials Project"}, "ground_state": {"method": "r²SCAN", "program": "dft", "energy_above_hull_meV_per_atom": 74, "magnetic_order": "antiferromagnetic"}, "notes_on_the_results": {"notes": ["The gap of these bands, 1.08 eV, is well under HSE06's, 1.91, but HSE06 can overstate the gaps of such compounds, so either may be the nearer.", "The magnetic cell is twice as large as the crystal's primitive cell. That folds the bands, so the next band can be the same one, brought from another wavevector.", "The remaining notes are on the crystal's structure and ground state.", "Without a U, the gap in r²SCAN of a compound with moments on an open d shell can be several times too narrow."]}, "run_times": {"this_property": ["r²SCAN single point with band energies, 7 runs (28 atoms, 98 k-points, spin-polarised): from 19 s (bands at 1 k-point) to 2.8 min (bands at 320 k-points) on 16 vCPUs (AMD EPYC), summing to 9.6 min.", "BoltzTraP2, band interpolation and Boltzmann transport (28 atoms, 28 bands, 399 irreducible k-points): 15 s on 4 vCPUs (Intel Xeon).", "Together these used 2.6 vCPU-hours."]}}